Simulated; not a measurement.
{"formula": "TeSe2", "space_group": "C2", "property": "surface energy and band edges", "of": {"face": "(2 0 1)", "terminations": ["half a plane of Te, with Se at 0.33 Å beneath it as cut", "half a plane of Te, with Se at 0.33 Å beneath it as cut"]}, "method": {"name": "r²SCAN+rVV10 on a slab, with HSE06 for the band edges that are marked so", "program": "dft", "known_error": "In our tests on ten faces, ionisation energies were on average 0.4 eV off in HSE06 and 0.8 in r²SCAN, and up to 1.1 and 1.7 too low (MgO), and seven faces' affinities 0.3 and 0.4 eV off on average, and up to 0.9 and 1.2; the surface energy is untested."}, "notes": ["Layers, chains or molecules can stay where the learned potential left them, with forces under the limit, so the outer atoms' moves are unsure.", "The cut leaves half of one plane on each side, and a face that ends in a whole plane can have very different values.", "The cut breaks 3.5 Te–Se (2.61 Å) bonds per nm², for the two new faces together.", "The slab's two sides end in the same planes, but their atoms may lie differently, so its energy and stress are their means, and any pair of numbers has one for each.", "The slab is bare and stoichiometric. A learned potential (PET-OMat) chose its cut and starting positions, from which r²SCAN+rVV10 relaxed it, with its middle held. A reconstruction may have been missed.", "The values leave out spin–orbit coupling.", "The remaining notes are on the crystal's structure and ground state.", "Without spin–orbit coupling, a narrow gap in r²SCAN+rVV10 of a compound of Sb, Te, Hg or Tl can be too wide as well as too narrow."], "structure": {"cell": {"a": 7.6, "b": 4.257, "c": 5.345, "beta": 91.11}, "sites": [["Te", "2a", 0, 0, 0], ["Se", "4c", 0.1157, 0.6172, 0.6599]], "relaxed_in": "r²SCAN+rVV10", "starting_structure": "a calculated one from the Materials Project", "slab": {"atoms": 42, "thickness_A": 21.5, "surface_cell": {"a": 6.95, "b": 8.51, "gamma": 72.2}}}, "values": {"mean_surface_energy_J_per_m2": 0.31, "ionisation_energy_eV": [5.08, 5.07], "electron_affinity_eV": [4.32, 4.32], "ionisation_energy_hse06_eV": [5.28, 5.27], "electron_affinity_hse06_eV": [4.11, 4.1], "mean_tensile_surface_stress_averaged_over_directions_N_per_m": 0.1, "outer_atoms_move_out_from_slab_middle_A": [{"Te": -0.06}, {"Te": -0.05}]}, "ground_state": {"method": "r²SCAN+rVV10", "program": "dft", "energy_above_hull_meV_per_atom": 0, "magnetic_order": "none"}, "notes_on_the_results": {"notes": ["Relaxing forms new Te–Se bonds of 2.51 Å in place of severed ones."]}, "run_times": {"this_property": ["The learned potential PET-OMat, first guess at the structure, which DFT may not use (3 atoms): 12 s on 4 vCPUs (AMD EPYC).", "The learned potential PET-OMat, screening and relaxations of candidate slabs, 5 runs (at most 128 atoms): from 33 s (1 face) to 73 s (12 faces) on 16 vCPUs, summing to 4.6 min.", "r²SCAN+rVV10 relaxation in a fixed cell (12 atoms, 12 k-points, cell with vacuum, 5 steps): 32 s on 4 vCPUs (Intel Xeon 6975P-C).", "r²SCAN+rVV10 single point, 3 runs: from 10 s (6 atoms, 72 k-points) to 25 s (12 atoms, 20 k-points, cell with vacuum) on 4 vCPUs, summing to 51 s.", "r²SCAN+rVV10 relaxation in a fixed cell, 5 runs (cell with vacuum): from 11 s (18 atoms, 12 k-points, 2 steps) to 48 s (42 atoms, 6 k-points, 6 steps) on 16 vCPUs (AMD EPYC), summing to 3.0 min.", "r²SCAN+rVV10 single point, 5 runs: from 7 s (3 atoms, 140 k-points) to 29 s (18 atoms, 20 k-points, cell with vacuum) on 4 vCPUs (AMD EPYC), summing to 64 s.", "r²SCAN+rVV10 single point, 12 runs: from 11 s (30 atoms, 4 k-points, cell with vacuum) to 90 s (21 atoms, 143 k-points, cell with vacuum) on 16 vCPUs (AMD EPYC), summing to 5.4 min.", "r²SCAN+rVV10 single point with band energies, 3 runs (cell with vacuum): from 26 s (18 atoms, 20 k-points, bands at 33 k-points) to 77 s (42 atoms, 9 k-points, bands at 20 k-points) on 16 vCPUs (AMD EPYC), summing to 3.0 min.", "r²SCAN+rVV10 single point with band energies, 2 runs (3 atoms, bands at 1 k-point): 5 s (90 k-points) and 7 s (196 k-points) on 4 vCPUs (AMD EPYC).", "HSE06 single point with band energies (3 atoms, 196 k-points, bands at 8 k-points): 19 s on 16 vCPUs (AMD EPYC).", "HSE06 single point, 3 runs (cell with vacuum): from 19 s (12 atoms, 9 k-points) to 48 s (30 atoms, 4 k-points) on 16 vCPUs (AMD EPYC), summing to 1.9 min.", "Together these used 5.0 vCPU-hours.", "These runs were for 5 cuts of its faces together."]}}